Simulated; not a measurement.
{"formula": "CsTeF5", "space_group": "Pnma", "property": "lattice thermal conductivity", "of": {"temperature_K": 300}, "method": {"name": "the phonons' Boltzmann equation with three-phonon, four-phonon and isotope scattering, and wave-like tunnelling between branches, on forces from r²SCAN", "program": "The DFT code, phono3py 4.13 and FourPhonon 1.3, with our own scripts for the force constants", "known_error": "In our tests near 300 K, some in PBEsol, crystals that were too anharmonic for this method or had imaginary modes came out at 0.3 to 4 times the measured value."}, "notes": ["The crystal is taken as perfectly ordered, and any mixing of its elements on one kind of site, as in a solid solution, would usually lower the conductivity, and greatly if their masses differ widely.", "An element's sites are numbered in the order in which the structure lists them.", "Wavevectors q are in the reciprocal axes of the conventional cell.", "The values leave out spin–orbit coupling.", "The remaining notes are on the crystal's structure and ground state.", "The gap of a halide in r²SCAN is typically 25 to 35% too narrow, by our tests."], "caution": "Some of these results are doubtful; see the notes after them.", "structure": {"cell": {"a": 10.187, "b": 6.659, "c": 8.269}, "sites": [["Cs", "4c", 0.1693, 0.25, 0.1344], ["Te", "4c", 0.069, 0.25, 0.6381], ["F", "4c", 0.2496, 0.25, 0.6937], ["F", "8d", 0.0702, 0.0382, 0.8071], ["F", "8d", 0.136, 0.0468, 0.4809]], "relaxed_in": "r²SCAN", "starting_structure": "a calculated one from the Materials Project"}, "values": {"conductivity_W_per_m_K": null}, "ground_state": {"method": "r²SCAN", "program": "dft", "energy_above_hull_meV_per_atom": 0, "magnetic_order": "none"}, "notes_on_the_results": {"notes": ["The conductivity isn't settled, since at 300 K the calculated widths of its phonons are on average 13.0% of their frequencies, and we trust this perturbation theory only up to 8%. Without four-phonon scattering, whose calculated rates are unsure once they are so high, the mean width would be 5.7%. The fitted force constants give no imaginary phonon.", "The solution itself came to 0.44 W/(m K), as a mean over directions. That and the figures below may be far off, and count as no values. In our tests, crystals that were too anharmonic mostly came out at 0.4 to 0.9 times their measured conductivities, but CuI at 4 times. The force constants were fitted to the forces in 50 randomly displaced supercells, with Born charges found by perturbation theory with r²SCAN.", "By direction, the solution came to 0.35 W/(m K) along a, 0.55 along b and 0.44 along c.", "The heat capacity is 1.80 MJ/(m³ K). In displacements as large as classical thermal motion's, the cubic forces are 20% of the harmonic ones. The strongest bonds set that figure, which says little of a loosely held atom. Over all the modes, most of which carry little heat, the phonons' widths are on average 13.0% of their frequencies, and would be 5.7% without four-phonon scattering. Four-phonon collisions make 30% of the scattering of those that carry the heat.", "Half of the heat is carried by phonons below 23 cm⁻¹, and nine tenths below 450, in a spectrum that reaches 618 and whose widest gap runs from 337 to 421. Half is carried by free paths of over 3.6 nm, in modes that hold 1.2% of the heat capacity. Half is carried by phonons that are faster than 1.2 km/s, and half by those that live longer than 2.9 ps. These medians follow whichever modes still carry the heat, so more scattering can raise them.", "By frequency, in steps of 100 cm⁻¹ from zero, the shares of the heat are 82, 1, 5, 1, 6 and 4%, with 1% above 600. By branch, counted from the lowest at each wavevector, the first 6 carry 26, 15, 16, 7, 3 and 3%, and the other 78 together 29%.", "These are the 8 modes with the largest shares of the heat on this mesh of 175 wavevectors, each with its number of equivalent wavevectors, its frequency, speed and lifetime, and their joint share: branch 1 at q = (1/5, 1/7, 0), ×4, 8 cm⁻¹, 1.2 km/s, 22 ps, 3.6%; branch 3 at q = (0, 1/7, 0), ×2, 16 cm⁻¹, 2.2 km/s, 8.1 ps, 2.8%; branch 1 at q = (1/5, 0, 0), ×2, 7 cm⁻¹, 1.1 km/s, 38 ps, 2.6%; branch 1 at q = (0, 1/7, 0), ×2, 10 cm⁻¹, 1.4 km/s, 20 ps, 2.6%; branch 3 at q = (1/5, 0, 1/5), ×4, 23 cm⁻¹, 2.0 km/s, 4.9 ps, 2.4%; branch 1 at q = (1/5, 1/7, 1/5), ×8, 13 cm⁻¹, 1.2 km/s, 7.2 ps, 2.3%; branch 2 at q = (1/5, 1/7, 0), ×4, 12 cm⁻¹, 1.2 km/s, 14 ps, 2.2%; branch 3 at q = (0, 0, 1/5), ×2, 20 cm⁻¹, 2.2 km/s, 5.5 ps, 2.1%. The modes nearest Γ also stand for the longer waves that the mesh misses, so their shares, and those of the lowest frequencies, depend on the mesh. The four-phonon rates are sampled at random, so the lifetime and share of a mode that is scattered mostly that way can be far off.", "It would be 32% higher without four-phonon scattering, the same with one isotope of each element, and the same by relaxation times. Tunnelling between modes gives 50% of it, or 0.22 W/(m K), which is left out of the shares of the heat above. Our own correction for the longest sound waves, which phono3py's mesh samples poorly, gives 7% of the conductivity. In grains of 100 nm, whose walls scatter every phonon, it is 0.42 W/(m K), or 95% as much. That includes 0.22 W/(m K) of tunnelling, which was calculated again with the walls' scattering added to the modes' widths. Of the heat in those grains, tunnelling aside, half is carried below 25 cm⁻¹ and nine tenths below 465, and the lowest three branches carry 55%. With tunnelling, the conductivity within such a grain is 0.33 W/(m K) along a, 0.52 along b and 0.42 along c. Tunnelling isn't calculated again for the mean values without four-phonon scattering and with one isotope of each element, but is held at 0.22 W/(m K).", "By the fitted force constants, the lowest optical mode at Γ is 25 cm⁻¹, moving the atoms mostly along c, with 45% of its kinetic energy on Cs, 34% on Te and 21% on F (10% on F2); and the lowest mode of the waves that double the cell, at q = (1/2, 0, 0), is 17 cm⁻¹, moving the atoms mostly along c, with 40% of its kinetic energy on Cs, 35% on Te and 25% on F (10% on F2). Under 40 cm⁻¹ the fit can be off by tens of cm⁻¹, and can hide a weak instability. A mode can be low because its atoms are heavy, so these shares needn't show which atom is held most loosely.", "At 300 K its phonons are strongly damped. Heat then also shifts their frequencies, which is left out, and can change the value by a third or more.", "A separate calculation of its harmonic spectrum, by frozen waves, found no imaginary mode at its own wavevectors."]}, "run_times": {"this_property": ["Drawing of randomly displaced supercells: 2 s on 4 vCPUs (AMD EPYC).", "r²SCAN single point, 54 runs: from 8 s (84 atoms, 2 k-points) to 48 s (140 atoms, 6 k-points) on 16 vCPUs (AMD EPYC), summing to 16 min.", "r²SCAN DFPT permittivity and Born charges with their ground state (28 atoms, 24 k-points, further k-points of its own for the field's response): 24 s on 16 vCPUs (AMD EPYC).", "phono3py and FourPhonon, phonon Boltzmann transport with three-phonon scattering and randomly sampled four-phonon processes, after a fit of force constants to given forces (28 atoms, 175 three-phonon q-points): 7.2 min on 16 vCPUs (AMD EPYC).", "Together these used 6.3 vCPU-hours."]}}